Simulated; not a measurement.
{"material": "amorphous Ta₀.₇Hf₀.₃O₂.₃₅ on monolayer MoS₂", "family": "amorphous insulators on monolayer channels", "design": {"channel": "MoS2", "host": "Ta", "guest": "Hf", "share": 0.3, "nitrogen": 0}, "what": "one cell of amorphous Ta₀.₇Hf₀.₃O₂.₃₅", "formula": "Hf9Ta20O68", "method": "Quenched from the melt with the learned potential PET-MAD, which also gave the vibrations, and relaxed with its cell in r²SCAN (our DFT code). The gap with vibrations is from one snapshot, so its difference from the gap at rest is noisy. A gap is at Γ. It passes over one filled level for every 20 anions, and up to as many empty ones that are spread over fewer than ten atoms. The optical permittivity is from r²SCAN in VASP.", "check_against_measurements": {"summary": "This method failed its check, against 20 barriers for holes by photoemission on MoS₂ and WS₂ of one or more layers. A change of insulator was 1.31 eV off (root mean square), where 0.5 was allowed and predicting no change gives 1.28. The values were 1.0 eV off, and the worst, one each of TiO₂ and ZnO, 2.5 eV. Three changes of channel on silica were 0.95 eV off, against 0.57. Six conduction edges by internal photoemission were from 0.4 eV too low to 1.4 eV too high. These figures are from before hydrogen was tethered to the anions in the melt. The channel's gap, which the barrier for electrons subtracts, is unchecked, as are the density, the permittivity and the bonds.", "properties": {}}, "caveats": ["By our own rule, a cell is partly crystallised if its cations' strongest Bragg peak is over half a perfect crystal's. Glassy ones have 0.15 to 0.4 of it, and some lie between.", "The hybrid's gaps of these glasses can miss those of real films by about 2 eV either way. Silica's is 9.9 eV against a measured 8.9 (Afanas'ev and Stesmans, 2000)."], "quench_ps": 13.8, "partly_crystallised": false, "density_g_cm3": 6.694, "optical_permittivity_zz": 3.599, "gap_ev": {"r2scan": 4.034, "hse06": 5.089, "dielectric_dependent_pbe0": 6.117, "dielectric_dependent_pbe0_with_vibrations": 5.919}, "cations": {"Hf": {"anions_around": 6.111, "median_bond_angstrom": 2.103}, "Ta": {"anions_around": 5.35, "median_bond_angstrom": 1.95}}, "largest_force_left_ev_angstrom": 0.042, "structure_from_learned_potential": {"lattice_angstrom": [[11.63, 0.0, 0.0], [0.0, 11.63, 0.0], [0.0, 0.0, 11.63]], "sites_fractional": [["Hf", 0.8912, 0.5461, 0.784], ["O", 0.3963, 0.8261, 0.4257], ["O", 0.8538, 0.7322, 0.3134], ["O", 0.481, 0.359, 0.7149], ["Ta", 0.1823, 0.5369, 0.3757], ["Ta", 0.4972, 0.9164, 0.5272], ["Ta", 0.5682, 0.7182, 0.925], ["Ta", 0.157, 0.6709, 0.6787], ["O", 0.364, 0.8054, 0.1818], ["O", 0.5484, 0.7937, 0.6095], ["O", 0.2238, 0.3331, 0.648], ["Ta", 0.8617, 0.1213, 0.2479], ["O", 0.8153, 0.5829, 0.1496], ["O", 0.0583, 0.7816, 0.7278], ["O", 0.9799, 0.5621, 0.3836], ["Ta", 0.6412, 0.5659, 0.1996], ["Ta", 0.9481, 0.3689, 0.3325], ["O", 0.5277, 0.3022, 0.9536], ["Hf", 0.3677, 0.3909, 0.1819], ["O", 0.7524, 0.3296, 0.9597], ["O", 0.7148, 0.75, 0.4742], ["O", 0.796, 0.9493, 0.8823], ["O", 0.8119, 0.1082, 0.5511], ["O", 0.5735, 0.1982, 0.4768], ["O", 0.1781, 0.9578, 0.1066], ["Hf", 0.4226, 0.6991, 0.3007], ["O", 0.871, 0.7188, 0.8227], ["O", 0.0945, 0.0014, 0.5086], ["Ta", 0.516, 0.1848, 0.3166], ["Hf", 0.817, 0.6007, 0.4386], ["Hf", 0.6648, 0.2416, 0.0837], ["O", 0.5939, 0.1009, 0.0002], ["O", 0.2288, 0.4213, 0.2719], ["O", 0.8055, 0.8746, 0.6611], ["Hf", 0.8529, 0.4326, 0.0716], ["Hf", 0.9731, 0.6424, 0.2202], ["O", 0.6682, 0.4161, 0.143], ["Ta", 0.9133, 0.875, 0.8019], ["O", 0.8211, 0.9922, 0.3329], ["O", 0.6392, 0.7067, 0.7806], ["Ta", 0.3151, 0.9562, 0.1862], ["O", 0.7319, 0.4964, 0.795], ["O", 0.9895, 0.0557, 0.1786], ["O", 0.4762, 0.5394, 0.219], ["O", 0.6321, 0.6495, 0.0516], ["O", 0.408, 0.7223, 0.9446], ["Ta", 0.714, 0.7498, 0.6409], ["O", 0.9915, 0.4621, 0.192], ["O", 0.5878, 0.7275, 0.2735], ["O", 0.7893, 0.114, 0.0884], ["O", 0.5084, 0.5324, 0.8813], ["O", 0.8501, 0.898, 0.0895], ["Ta", 0.2308, 0.9143, 0.4814], ["O", 0.8165, 0.6212, 0.6138], ["Ta", 0.7069, 0.9719, 0.0307], ["Ta", 0.3565, 0.5665, 0.9133], ["O", 0.9243, 0.4191, 0.6536], ["O", 0.3086, 0.2702, 0.0657], ["O", 0.3246, 0.5169, 0.0591], ["O", 0.6036, 0.9524, 0.4165], ["O", 0.1522, 0.551, 0.5471], ["O", 0.3301, 0.5916, 0.4008], ["O", 0.081, 0.381, 0.4411], ["O", 0.0333, 0.7644, 0.118], ["O", 0.0739, 0.5376, 0.7354], ["Ta", 0.0137, 0.9171, 0.0809], ["O", 0.2194, 0.9361, 0.3258], ["Ta", 0.0737, 0.4034, 0.6082], ["Hf", 0.7161, 0.8537, 0.3169], ["O", 0.9712, 0.0152, 0.7097], ["Ta", 0.9753, 0.0938, 0.5758], ["O", 0.0207, 0.9199, 0.9216], ["Ta", 0.6626, 0.1468, 0.5983], ["O", 0.2745, 0.6483, 0.7825], ["O", 0.3871, 0.0315, 0.0596], ["O", 0.5728, 0.0242, 0.6428], ["Ta", 0.3386, 0.3121, 0.7573], ["O", 0.8647, 0.2946, 0.1925], ["O", 0.1451, 0.6531, 0.2768], ["O", 0.9456, 0.2021, 0.3712], ["O", 0.9342, 0.4907, 0.9379], ["O", 0.2021, 0.7717, 0.5472], ["O", 0.4306, 0.3165, 0.3354], ["O", 0.8295, 0.4118, 0.4199], ["O", 0.6746, 0.1816, 0.2624], ["O", 0.3481, 0.9946, 0.559], ["Hf", 0.6276, 0.3745, 0.829], ["O", 0.2878, 0.4226, 0.8543], ["O", 0.6497, 0.9262, 0.1743], ["Ta", 0.4209, 0.178, 0.9985], ["O", 0.4119, 0.0628, 0.2895], ["O", 0.4974, 0.2416, 0.1531], ["O", 0.6783, 0.247, 0.7184], ["O", 0.5968, 0.8703, 0.9535], ["O", 0.6827, 0.5466, 0.3529], ["O", 0.0355, 0.231, 0.6149], ["O", 0.3548, 0.1745, 0.844]]}, "structure_after_r2scan": {"lattice_angstrom": [[11.735, 0.299, -0.017], [0.299, 11.384, -0.042], [-0.017, -0.042, 11.731]], "sites_fractional": [["Hf", 0.8897, 0.5414, 0.7796], ["O", 0.398, 0.8278, 0.4317], ["O", 0.8538, 0.7301, 0.3144], ["O", 0.4793, 0.3615, 0.7187], ["Ta", 0.1806, 0.5415, 0.378], ["Ta", 0.4956, 0.9255, 0.5345], ["Ta", 0.5649, 0.7167, 0.9232], ["Ta", 0.1518, 0.6719, 0.678], ["O", 0.3687, 0.8039, 0.1868], ["O", 0.5551, 0.7987, 0.6085], ["O", 0.2233, 0.3279, 0.6582], ["Ta", 0.8622, 0.1131, 0.2495], ["O", 0.8128, 0.5843, 0.1493], ["O", 0.0437, 0.784, 0.716], ["O", 0.9805, 0.5488, 0.3775], ["Ta", 0.6458, 0.5682, 0.2021], ["Ta", 0.9592, 0.3631, 0.3333], ["O", 0.5323, 0.3015, 0.9557], ["Hf", 0.3671, 0.4003, 0.1852], ["O", 0.7531, 0.3267, 0.9629], ["O", 0.7234, 0.7508, 0.4818], ["O", 0.7964, 0.9654, 0.8792], ["O", 0.8044, 0.118, 0.5437], ["O", 0.5724, 0.2117, 0.4762], ["O", 0.1789, 0.9451, 0.1014], ["Hf", 0.4281, 0.7002, 0.3084], ["O", 0.8494, 0.7276, 0.7901], ["O", 0.0877, 0.9885, 0.5016], ["Ta", 0.517, 0.1875, 0.3172], ["Hf", 0.8187, 0.596, 0.4387], ["Hf", 0.6649, 0.2415, 0.0849], ["O", 0.5923, 0.0961, 0.0112], ["O", 0.2206, 0.4296, 0.2645], ["O", 0.7823, 0.8923, 0.6599], ["Hf", 0.8554, 0.4285, 0.0718], ["Hf", 0.9709, 0.6404, 0.2171], ["O", 0.6793, 0.4133, 0.1483], ["Ta", 0.9055, 0.8915, 0.785], ["O", 0.8243, 0.9879, 0.3423], ["O", 0.6273, 0.7021, 0.7774], ["Ta", 0.3116, 0.9577, 0.1856], ["O", 0.7333, 0.4942, 0.7959], ["O", 0.9845, 0.033, 0.1785], ["O", 0.4832, 0.5395, 0.2224], ["O", 0.6245, 0.6429, 0.0511], ["O", 0.4062, 0.7363, 0.9403], ["Ta", 0.7206, 0.748, 0.6519], ["O", 0.9917, 0.4578, 0.1879], ["O", 0.5905, 0.7294, 0.2804], ["O", 0.7913, 0.1082, 0.0915], ["O", 0.5033, 0.5351, 0.8829], ["O", 0.8575, 0.8827, 0.0742], ["Ta", 0.234, 0.9113, 0.4812], ["O", 0.8199, 0.6087, 0.6109], ["Ta", 0.7131, 0.9651, 0.0318], ["Ta", 0.3518, 0.5788, 0.9183], ["O", 0.9308, 0.4062, 0.6629], ["O", 0.3124, 0.2817, 0.0682], ["O", 0.3243, 0.5345, 0.0646], ["O", 0.5975, 0.9608, 0.4212], ["O", 0.1493, 0.5483, 0.5469], ["O", 0.3276, 0.5917, 0.3958], ["O", 0.091, 0.372, 0.4414], ["O", 0.0404, 0.7433, 0.1016], ["O", 0.0719, 0.5368, 0.7322], ["Ta", 0.0183, 0.9012, 0.068], ["O", 0.2273, 0.9514, 0.327], ["Ta", 0.078, 0.3978, 0.6081], ["Hf", 0.7161, 0.856, 0.3289], ["O", 0.9571, 0.018, 0.6899], ["Ta", 0.9701, 0.0988, 0.5508], ["O", 0.0171, 0.9131, 0.91], ["Ta", 0.6576, 0.1531, 0.5978], ["O", 0.2615, 0.6569, 0.7909], ["O", 0.3827, 0.0356, 0.0629], ["O", 0.5597, 0.0381, 0.6429], ["Ta", 0.3426, 0.3137, 0.7642], ["O", 0.8796, 0.285, 0.1983], ["O", 0.13, 0.6688, 0.2939], ["O", 0.9536, 0.1859, 0.378], ["O", 0.9268, 0.4926, 0.9383], ["O", 0.209, 0.7674, 0.5519], ["O", 0.4215, 0.3202, 0.3364], ["O", 0.8401, 0.4015, 0.4218], ["O", 0.6774, 0.1797, 0.2628], ["O", 0.3374, 0.9962, 0.5651], ["Hf", 0.6273, 0.3781, 0.8328], ["O", 0.2926, 0.4298, 0.8608], ["O", 0.6648, 0.918, 0.1767], ["Ta", 0.4253, 0.1805, 0.0039], ["O", 0.4179, 0.0671, 0.2852], ["O", 0.5005, 0.2517, 0.1565], ["O", 0.6786, 0.2513, 0.7192], ["O", 0.6074, 0.8668, 0.9534], ["O", 0.6879, 0.5429, 0.3547], ["O", 0.0434, 0.223, 0.6014], ["O", 0.363, 0.1747, 0.8513]]}, "run_times": ["r²SCAN and HSE06 on the channel in our DFT code, 2 runs (3 to 12 atoms): 8 to 30 s each on 16 vCPUs (AMD EPYC, Intel Xeon).", "melt, quench and vibrations of the glass with PET-MAD, 6 runs (97 atoms): 1,628 to 2,008 s each on 4 vCPUs (AMD EPYC).", "r²SCAN relaxation of the glass in our DFT code, 6 runs (97 atoms): 129 to 604 s each on 16 vCPUs (AMD EPYC, Intel Xeon).", "levels of the glass in our DFT code, once with HSE06 and twice with dielectric-dependent PBE0, 6 runs (97 atoms): 219 to 440 s each on 16 vCPUs (AMD EPYC, Intel Xeon).", "melt and quench of the film with PET-MAD, 16 runs (126 atoms): 765 to 1,824 s each on 4 vCPUs (AMD EPYC, Intel Xeon).", "relaxation of the sheet on the film with PET-MAD and D3, 16 runs (162 atoms): 427 to 564 s each on 4 vCPUs (AMD EPYC).", "r²SCAN+rVV10 relaxation of the stack in our DFT code, 16 runs (162 atoms): 81 to 314 s each on 16 vCPUs (AMD EPYC, Intel Xeon)."]}